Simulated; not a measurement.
{"formula": "SrGeTeO6", "space_group": "P312", "property": "point defect", "of": {"defect": "interstitial H"}, "method": {"name": "r²SCAN supercell at one k-point, searched from several starting structures in PBEsol, corrected for its size, and set against HSE06's band edges", "program": "VASP 6.6.1, with our DFT code for the band edges and the permittivity, and pydefect 0.10.1 for the correction", "known_error": "This sort of defect wasn't checked systematically, but donors' levels deeper than 0.1 eV were 0.4 eV from measured ones on average, and anion vacancies' 0.6 eV; formation energies were 0.5 eV off for Schottky and Frenkel pairs, nearly all in halides, and a like calculation of neutral oxygen vacancies was 0.8 eV off."}, "notes": ["Charges from +1 to −1 were calculated, in a supercell of 72 atoms whose images lie 10.2 Å apart. There, at one mean-value k-point, away from Γ, VASP relaxed ten defect structures with PBEsol, and then, with r²SCAN, the best at each charge that the defect held. A relaxation stops, often at its first step in the second functional, once it is predicted to gain under 4 meV more in the first or 8 meV in the second, and that gain is counted. One that runs out of steps may have up to 50 meV left. The size correction (after Kumagai and Oba) uses a static permittivity of 6.9 to 10.1 by axis.", "Only its likeliest places were calculated, so a lower one may have been missed. Only the nearest neighbours are listed, so longer bonds may be left out. HSE06 often makes so wide a gap too narrow, by a few tenths of an eV or, in the widest, by over 2 eV, so levels may lie further from one edge or both than is given, and one just inside the true gap may be missed. The edges' error also passes into the formation energies of charged states, and of those with a shallow or localised carrier.", "The remaining notes are on the crystal's structure and ground state.", "The gap in r²SCAN is typically 20 to 30% too narrow, by our tests."], "values": {"host_band_gap_eV": 5.13, "stable_charges": [1, -1], "transition_levels": [{"charges": "+1/-1", "above_valence_band_eV": 4.11, "below_conduction_band_eV": 1.02}], "formation_energy_with_fermi_level_at_valence_band_top_eV": {"+1": -2.35, "0": 1.87, "-1": 5.87}, "formation_energy_with_fermi_level_in_mid_gap_eV": 0.22, "growth_for_these_energies": {"favours_the_defect": "most", "chemical_potentials_from_elements_at_0_K_eV": {"H": -0.77}, "in_equilibrium_with": ["solid GeO₂ from the Materials Project", "solid SrTeO₃·H₂O from the Materials Project"]}, "capture_of_a_carrier": {"charge_before": -1, "captures": "hole", "zero_phonon_line_eV": 4.0, "relaxation_energy_eV": 1.23, "mean_phonon_energy_meV": 55, "huang_rhys_factor": 22.2, "classical_barrier_to_nonradiative_capture_eV": 1.56, "emission_peak_if_radiative_eV": 2.77, "emission_width_at_300_K_eV": 0.69}}, "structure": {"cell": {"a": 5.079, "c": 5.442}, "sites": [["Sr", "1a", 0, 0, 0], ["Ge", "1d", "1/3", "2/3", 0.5], ["Te", "1f", "2/3", "1/3", 0.5], ["O", "6l", 0.004, 0.3823, 0.6977]], "relaxed_in": "r²SCAN", "starting_structure": "a measured one from the Crystallography Open Database"}, "ground_state": {"method": "r²SCAN", "program": "our DFT code", "energy_above_hull_meV_per_atom": 0, "magnetic_order": "none"}, "notes_on_the_results": {"notes": ["Aligned by the mean electrostatic potential, HSE06's valence-band top lies 0.84 eV below r²SCAN's, and its conduction-band bottom 0.33 eV above r²SCAN's, whose gap is 3.96 eV with the supercell's settings. These values leave out spin–orbit coupling, which hardly changes the ground state's gap. Unless it is said below, a deep level stays put while those edges move, so its depth changes by that edge's shift.", "The level (+1/−1) takes more than one electron at once (negative U), and there the charge 0 lies 0.11 eV higher.", "At a charge of +1, it has 1 O at 0.99 Å. At a charge of −1, it has 1 O at 0.98 Å, and one O atom has moved 0.8 Å towards it.", "From H₂ gas at 1000 K and 1 bar, whatever else that would form, H⁺ costs −2.41 eV with the Fermi level at the valence-band top.", "At a charge of −1 the defect can capture a hole from the valence-band top, which frees 4.00 eV. The atoms then move, by 4.6 amu^½ Å in mass-weighted distance, and give 1.23 eV to phonons, so the emission peaks at 2.77 eV. Of that relaxation, 0.32 eV is the correction for the cell's size, mostly for the ions' polarisation beyond it. The motion and its forces are only those within the cell. By the forces that set off that motion, the phonons' mean energy is 55 meV, and so the Huang–Rhys factor is 22. That makes the band 0.62 eV wide at half its height in the cold, and 0.69 eV at 300 K. The two states' parabolas cross 1.6 eV up, which is the classical barrier to capture without light. Any error in HSE06's gap passes into these energies. This capture is at the level (0/−1), 4.00 eV above the valence-band top and 1.13 eV below the conduction-band bottom. That isn't among the levels above, since the state at a charge of 0 misses being stable by 0.11 eV where it comes nearest. In that state, with one unpaired electron and 83% of the atoms' spin on one Te and four O, it has 1 O at 0.98 Å. Stiff modes rule the phonons' mean energy, so the Huang–Rhys factor is a lower bound. The hole is taken from its band's edge, though by this method it first traps itself in this crystal, by 0.89 eV, which would lower the zero-phonon line by as much. In our tests in GaN, this method's emission peaks were 0.15 to 0.9 eV too low.", "In r²SCAN the lowest state at a charge of −1 came from the proton's own structure, and lies 0.45 eV below the best from the other starting structures. From +1 to that state the H stays bonded to O, and one Te–O bond lengthens from 2.10 to 2.67 Å.", "H is bonded at −1 as it is at +1, so it isn't a hydride there, and the two electrons are on the host.", "H₂ and O₂ are taken as no richer than at 1000 K and 1 bar, and all else is at 0 K. Steam and hydrogen's other gaseous compounds are counted only as solids at 0 K, so in a crystal that hydrogen reduces easily the true formation energy is higher. With the Fermi level less than 2.35 eV above the valence-band top its energy is below zero, so it would form until it had pushed the Fermi level back."]}, "run_times": {"this_property": ["Our DFT code, r²SCAN single point (9 atoms, 81 k-points): 11 s on 4 vCPUs (AMD EPYC).", "Our DFT code, HSE06 single point with band energies (9 atoms, 4×4×4 k-mesh, bands at 1 k-point): 19 s on 16 vCPUs (AMD EPYC).", "Our DFT code, r²SCAN single point with band energies (9 atoms, 6×6×6 k-mesh, bands at 4 k-points): 11 s on 4 vCPUs (AMD EPYC).", "Our DFT code, r²SCAN DFPT Γ-point phonons, permittivity and Born charges with their ground state (9 atoms, 81 k-points, further k-points of its own for the field's response): 14 s on 16 vCPUs (AMD EPYC).", "pydefect, finite-size charge corrections, 12 runs: 2 to 3 s each on 4 vCPUs (AMD EPYC), summing to 26 s.", "Its runs, timed or not, include those on the perfect crystal, and any on an element, but not those behind its hull of competing phases."]}}